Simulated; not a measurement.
{"formula": "Mn3CoIr12", "space_group": "P4/mmm", "property": "Bader charges", "method": {"name": "r²SCAN, with Bader's analysis of the density", "program": "our DFT code", "known_error": "In our tests on over 100 crystals, our DFT code's and VASP's mean charges of an element differed by 0.01 e in the median, and by about 0.3 e at most, in perchlorates, where our DFT code's match a calculation with all the electrons."}, "notes": ["Sites are numbered by element in the order of the structure's list, and are given only where an element's atoms differ by 0.05 e or more.", "A Bader charge is not an oxidation state: in a salt it's usually smaller, and in an alloy it also counts how the atoms share the space.", "Our own script averages the atoms' charges, and gives any maximum of the density on a bond between two like atoms of a non-metal or metalloid to those atoms.", "Electrons between the atoms, as in an electride, count as an atom's unless the density has a maximum there.", "The values leave out spin–orbit coupling.", "The remaining notes are on the crystal's structure and ground state.", "r²SCAN puts the magnetic metals Cr, Fe and Co too low in energy beside many of their compounds, so one that has been made can seem unstable, most of all where that element is among its competing phases.", "r²SCAN can give a metal moments that are too large, or that the real one lacks, and can choose the wrong order."], "values": {"mean_charges_e": {"Mn": 1.03, "Co": 0.61, "Ir": -0.31}, "charges_of_unlike_sites_e": {"Ir1": -0.35, "Ir2": -0.2, "Ir3": -0.34, "Ir4": -0.34, "Ir5": -0.28}, "mean_basin_volumes_Å3": {"Mn": 8.9, "Co": 9.3, "Ir": 15.4}}, "structure": {"cell": {"a": 3.808, "c": 15.265}, "sites": [["Mn", "1a", 0, 0, 0], ["Mn", "2g", 0, 0, 0.2522], ["Co", "1b", 0, 0, 0.5], ["Ir", "1c", 0.5, 0.5, 0], ["Ir", "1d", 0.5, 0.5, 0.5], ["Ir", "2h", 0.5, 0.5, 0.2509], ["Ir", "4i", 0, 0.5, 0.1257], ["Ir", "4i", 0, 0.5, 0.377]], "relaxed_in": "r²SCAN", "starting_structure": "a calculated one from the Alexandria database"}, "ground_state": {"method": "r²SCAN", "program": "our DFT code", "energy_above_hull_meV_per_atom": 30, "magnetic_order": "ferrimagnetic"}, "run_times": {"this_property": ["Our DFT code, r²SCAN single point with Bader charges (16 atoms, 972 k-points, spin-polarised): 2.2 min on 16 vCPUs (Intel Xeon)."]}}